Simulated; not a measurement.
{"formula": "HgCl", "space_group": "I4/mmm", "property": "relaxed structure and ground state", "method": {"name": "vdW-DF2", "program": "VASP 6.6.1", "in_general": "The crystal is relaxed with density functional theory in VASP, a plane-wave PAW code, using vdW-DF2, a nonlocal van der Waals functional, with spin. DFT starts from a learned potential's guess (PET-MAD or PET-OMat) where that lies near the starting structure, and from the starting structure too where the guess goes far. A few collinear magnetic orders are tried wherever a moment survives, and the relaxation keeps the starting symmetry unless such an order lowers it. All this is at 0 K, for perfectly ordered crystals, without zero-point energy, spin–orbit coupling or a Hubbard U. VASP gives the energies, forces and stresses, and our own optimiser moves the atoms and the cell, with the stress corrected for the finite cutoff."}, "values": {"volume_Å3_per_atom": 31.2, "density_g_per_cm3": 6.28, "formation_energy_eV_per_atom": -0.587, "band_gap_eV": 1.97, "least_direct_gap_eV": 2.49, "magnetic_order": "none"}, "structure": {"cell": {"a": 4.689, "c": 11.353}, "sites": [["Hg", "4e", 0, 0, 0.1174], ["Cl", "4e", 0, 0, 0.3415]], "relaxed_in": "vdW-DF2", "starting_structure": "a measured one from the Crystallography Open Database", "before_relaxation": {"space_group": "I4/mmm", "cell": {"a": 4.479, "c": 10.905}, "sites": [["Hg", "4e", 0, 0, 0.119], ["Cl", "4e", 0, 0, 0.3356]]}}, "measured": ["Measured at an unlisted temperature: a = 4.479 Å and c = 10.905 Å (Calos et al., Zeitschrift für Kristallographie 187, 305, 1989; COD 9008395). The relaxed volume is 14.1% larger. In the measured cell, the relaxed fractional coordinates put every atom within 0.07 Å of its measured place."], "notes_on_the_results": {"notes": ["Relaxed HgCl: space group I4/mmm, 4 atoms in the primitive cell, 31.20 Å³ per atom, 6.28 g/cm³", "Neighbours: Hg has 1 Cl at 2.54 Å and 1 Hg at 2.67 Å (Cl–Hg–Hg 180°) [4 more Cl at 3.35 Å]. Cl has 1 Hg at 2.54 Å.", "The strongest bonds, judged by their lengths, form separate Hg₂Cl₂ groups, and the shortest contact between those is Hg–Cl at 3.35 Å.", "Formation energy: −0.587 eV per atom, from fcc Hg (space group Fm-3m, not its usual form) and Cl₂ molecules.", "Magnetism: no moments survive from a start with parallel spins.", "Band gap (vdW-DF2): 1.97 eV, indirect, from the zone-boundary point k = (0.5, 0, 0.5) to a point near k = (0, 0, 0.68). The least direct gap is 2.49 eV, at a point near k = (0, 0, 0.74). Here k is in the reciprocal axes of the conventional cell."]}, "run_times": {"this_calculation": ["VASP, vdW-DF2 single point (4 atoms, 36 k-points, spin-polarised, light settings): 26 s on 16 vCPUs (AMD EPYC).", "The learned potential PET-OMat, finite-difference Hessian to precondition DFT's relaxation, 2 runs (4 atoms): 11 to 13 s each on 4 vCPUs (AMD EPYC).", "VASP, vdW-DF2 relaxation, 2 runs (4 atoms, 4 steps): 56 s (36 k-points) and 2.0 min (200 k-points) on 16 vCPUs.", "VASP, vdW-DF2 single point with band energies (4 atoms, 75 k-points, bands at 110 k-points): 48 s on 16 vCPUs (AMD EPYC).", "Together these used 69 vCPU-minutes."]}}